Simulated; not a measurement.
{"formula": "Ca3SiO", "space_group": "Pnma", "property": "point defect", "of": {"defect": "Si vacancy"}, "method": {"name": "r²SCAN supercell at one k-point, searched from several starting structures in PBEsol, corrected for its size, and set against HSE06's band edges", "program": "VASP 6.6.1, with our DFT code for the band edges and the permittivity, and pydefect 0.10.1 for the correction", "known_error": "Seven anion vacancies' levels were 0.6 eV from measured ones on average; formation energies were 0.5 eV off for Schottky and Frenkel pairs, nearly all in halides, and a like calculation of neutral oxygen vacancies was 0.8 eV off."}, "notes": ["Charges from +4 to +2 were calculated, in a supercell of 80 atoms whose images lie 13.3 Å apart. There, at one mean-value k-point, away from Γ, VASP relaxed five defect structures with PBEsol, and then, with r²SCAN, the best at each charge that the defect held. A relaxation stops, often at its first step in the second functional, once it is predicted to gain under 4 meV more in the first or 8 meV in the second, and that gain is counted. One that runs out of steps may have up to 50 meV left. The size correction (after Kumagai and Oba) uses a static permittivity of 28 to 32 by axis, from our DFT code's perturbation theory with r²SCAN. That functional gives this crystal a direct gap of only 0.33 eV, so the permittivity is a rough one, from a coarse k-mesh that avoids the points of high symmetry.", "O₂ is taken as no richer than at 1000 K and 1 bar, and all else is at 0 K."], "caution": "Some of these results are doubtful; see the notes after them.", "values": {"host_band_gap_eV": 0.61, "stable_charges": [2, 1, 0], "further_charges_may_be_stable": true, "transition_levels": [{"charges": "+2/+1", "above_valence_band_eV": 0.6, "below_conduction_band_eV": 0.01, "kind": "shallow donor"}, {"charges": "+1/0", "above_valence_band_eV": 0.61, "below_conduction_band_eV": 0.0, "kind": "shallow donor"}], "formation_energy_with_fermi_level_at_valence_band_top_eV": {"+3": 0.91, "+2": 0.53, "+1": 1.13, "0": 1.75}, "formation_energy_with_fermi_level_in_mid_gap_eV": 1.14, "growth_for_these_energies": {"favours_the_defect": "most", "chemical_potentials_from_elements_at_0_K_eV": {"Si": -1.76}, "in_equilibrium_with": ["elemental Ca", "solid CaO from the Materials Project"]}, "opposite_growth": {"chemical_potentials_from_elements_at_0_K_eV": {"Si": -0.68}, "in_equilibrium_with": ["solid CaO from the Materials Project", "solid CaSi from the Materials Project"], "adds_to_formation_energy_eV": 1.09}}, "structure": {"cell": {"a": 6.638, "b": 9.396, "c": 6.656}, "sites": [["Ca", "4c", -0.0016, 0.25, 0.035], ["Ca", "8d", 0.2366, 0.5177, 0.2634], ["Si", "4c", 0.0055, 0.25, 0.5009], ["O", "4a", 0, 0, 0]], "relaxed_in": "r²SCAN", "starting_structure": "a measured one from the Crystallography Open Database"}, "ground_state": {"method": "r²SCAN", "program": "our DFT code", "energy_above_hull_meV_per_atom": 0, "magnetic_order": "none"}, "notes_on_the_results": {"notes": ["Aligned by the mean electrostatic potential, HSE06's valence-band top lies 0.17 eV below r²SCAN's, and its conduction-band bottom 0.11 eV above r²SCAN's, whose gap is 0.33 eV with the supercell's settings. Unless it is said below, a deep level stays put while those edges move, so its depth changes by that edge's shift.", "The level (+2/+1) is shallow: no supercell had that charge, and a hydrogen-like model with a calculated band mass of 0.18 free-electron masses binds it by roughly 0.011 eV. The level (+1/0) is shallow: no supercell had that charge, and a hydrogen-like model with a calculated band mass of 0.18 free-electron masses binds it by under 0.01 eV.", "At a charge of +2, its 12 nearest Ca (at first 3.10 to 3.56 Å away) move about 0.1 Å outwards.", "No run was made at a charge of +1 and 0, so a deeper state there isn't ruled out. No run was made at a negative charge, since the search stops where PBEsol shows no level of the defect's own for more electrons, so such a state isn't ruled out.", "The remaining notes are on the crystal's structure and ground state.", "In r²SCAN, a gap as narrow as this crystal's is often half the real one, or less."]}, "run_times": {"this_property": ["Our DFT code, r²SCAN single point (20 atoms, 24 k-points): 11 s on 4 vCPUs (AMD EPYC).", "Our DFT code, HSE06 single point (20 atoms, 32 k-points): 1.8 min on 16 vCPUs (AMD EPYC).", "Our DFT code, r²SCAN single point with band energies (20 atoms, 54 k-points, bands at 4 k-points): 20 s on 4 vCPUs (AMD EPYC).", "Our DFT code, r²SCAN DFPT permittivity and Born charges with their ground state (20 atoms, 24 k-points): 2.4 min on 16 vCPUs (AMD EPYC).", "Our DFT code, r²SCAN DFPT Γ-point phonons with their ground state (20 atoms, 24 k-points): 23 min on 16 vCPUs (AMD EPYC).", "pydefect, finite-size charge corrections, 7 runs: 2 to 3 s each on 4 vCPUs, summing to 18 s.", "Its runs, timed or not, include those on the perfect crystal, and any on an element, but not those behind its hull of competing phases."]}}